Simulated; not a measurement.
{"formula": "Sc5Mg2Hf", "space_group": "I4/mmm", "property": "relaxed structure and formation energy", "method": {"name": "r²SCAN", "program": "dft", "known_error": "On alloys and other crystals with few anions or none in our tests, it missed measured formation enthalpies by 0.05 eV per atom and volumes by 1.5% on average. Its competing phases and elements may have used one too. Put on one zero, their energies agreed within 0.13 meV per atom in nine of ten, but about one magnetic run in fifty ended in another state."}, "notes": ["A learned potential took the relaxation's first steps, and DFT finished it. No distortion of lower symmetry was looked for, except any that an order of spins or orbitals brings, so the crystal may be unstable against one.", "The values with spin–orbit coupling rest on a further run, with no atom moved. All the others leave it out.", "The hull is built from a list of measured and predicted phases of these elements, in the same method. Most of those were relaxed by a learned potential and then loosely by DFT, which in a few left the potential's cell as it was.", "In our tests the cohesive energies of 22 transition metals missed by 0.4 eV per atom on average, and a compound carries its elements' errors in proportion.", "The states at the Fermi level are averaged over about 0.1 eV.", "A label such as Sc1 counts that element's sites, in the structure's order.", "The formation energy is relative to hcp Sc (ferromagnetic in r²SCAN, unlike the real metal; the moments lower that metal by about 40 meV per Sc atom), hcp Mg and hcp Hf.", "Our list of phases has no other structure of this formula, so none was compared."], "values": {"formation_energy_eV_per_atom": 0.0, "energy_above_hull_meV_per_atom": 22, "cohesive_energy_eV_per_atom": 3.74, "band_gap_eV": 0.0, "states_at_fermi_level_per_eV_per_atom": 0.84, "unenhanced_sommerfeld_coefficient_mJ_per_K2_per_mol_of_atoms": 1.98, "density_g_per_cm3": 3.94, "volume_Å3_per_atom": 23.8, "magnetic_order": "none", "formation_energy_with_spin_orbit_eV_per_atom": -0.001, "band_gap_with_spin_orbit_eV": 0.0, "states_at_fermi_level_with_spin_orbit_per_eV_per_atom": 0.84, "dimensions_of_bonding": 3, "is_polar": false, "nearest_neighbours_Å": {"Sc–Hf": 3.17, "Sc–Sc": 3.17, "Sc–Mg": 3.23}, "neighbours": {"Sc1": "8 Sc at 3.17 Å and 4 Hf at 3.28 Å [cuboctahedron]", "Sc2": "6 Sc (2 at 3.17 and 4 at 3.28 Å), 2 Hf at 3.17 Å and 4 Mg at 3.23 Å [cuboctahedron]", "Mg": "8 Sc at 3.23 Å and 4 Mg at 3.28 Å [cuboctahedron]", "Hf": "12 Sc (8 at 3.17 and 4 at 3.28 Å) [cuboctahedron]"}, "lowest_mixture_of_other_formulas": [{"formula": "Sc4Mg3", "space_group": "I4/mmm", "share_of_atoms": 0.583, "formation_energy_eV_per_atom": -0.036, "structure_is_from": "Alexandria"}, {"formula": "Sc", "share_of_atoms": 0.267}, {"formula": "ScHf5", "space_group": "P-62m", "share_of_atoms": 0.15, "formation_energy_eV_per_atom": -0.006, "structure_is_from": "the Materials Project"}], "energy_above_that_mixture_meV_per_atom": 22}, "structure": {"cell": {"a": 4.643, "c": 17.668}, "sites": [["Sc", "2a", 0, 0, 0], ["Sc", "8g", 0, 0.5, 0.1226], ["Mg", "4e", 0, 0, 0.2499], ["Hf", "2b", 0, 0, 0.5]], "relaxed_in": "r²SCAN", "before_relaxation": {"source": "a calculated one from the Alexandria database", "space_group": "I4/mmm", "cell": {"a": 4.61, "c": 17.809}, "sites": [["Sc", "2a", 0, 0, 0], ["Sc", "8g", 0, 0.5, 0.1221], ["Mg", "4e", 0, 0, 0.2498], ["Hf", "2b", 0, 0, 0.5]]}}, "notes_on_the_results": {"notes": ["The relaxed crystal is itself among the listed phases, one from Alexandria.", "No lower state came from starting with parallel or opposed spins. The first, coarse run had moments, which died in the relaxation."]}, "run_times": {"relaxation_and_ground_state": ["The learned potential PET-MAD, first guess at the structure, which DFT may not use (8 atoms): 10 s on 4 vCPUs (AMD EPYC).", "r²SCAN single point, 8 runs: from 8 s (8 atoms, 243 k-points, light settings) to 37 s (16 atoms, 100 k-points, spin-polarised, light settings) on 4 vCPUs (AMD EPYC), summing to 2.3 min.", "r²SCAN single point, 2 runs (16 atoms, 100 k-points, spin-polarised, light settings): 17 to 18 s each on 16 vCPUs (AMD EPYC).", "r²SCAN relaxation, 2 runs (8 atoms, 243 k-points, spin-polarised, 6 steps): 20 to 21 s each on 16 vCPUs (AMD EPYC).", "r²SCAN single point with band energies (8 atoms, 243 k-points, bands at 127 k-points): 19 s on 4 vCPUs (AMD EPYC).", "r²SCAN single point with density of states (8 atoms, 147 k-points, 1,176-point k-mesh for the density of states): 13 s on 4 vCPUs (AMD EPYC).", "r²SCAN+SOC single point with density of states (8 atoms, 147 k-points, 1,176-point k-mesh for the density of states): 19 s on 16 vCPUs (AMD EPYC).", "Together these used 37 vCPU-minutes."]}}